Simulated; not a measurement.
{"formula": "BaCrO4", "space_group": "Pnma", "property": "surface energy and band edges", "of": {"face": "(0 0 1)", "termination": "O, with O at 0.59 Å and Ba at 0.90 Å beneath it as cut"}, "method": {"name": "r²SCAN on a slab, with HSE06 for the band edges that are marked so", "program": "dft", "known_error": "In our tests on ten faces, ionisation energies were on average 0.4 eV off in HSE06 and 0.8 in r²SCAN, and up to 1.1 and 1.7 too low (MgO), and seven faces' affinities 0.3 and 0.4 eV off on average, and up to 0.9 and 1.2; the surface energy is untested."}, "notes": ["The band edges are the crystal's own, and leave out the face's states in the gap.", "The cut breaks 15.9 Ba–O (2.74 to 2.94 Å) bonds per nm², for the two new faces together.", "The slab is bare and stoichiometric. A learned potential (PET-OMat) chose its cut and starting positions, from which r²SCAN relaxed it, with its middle held. A reconstruction may have been missed.", "The remaining notes are on the crystal's structure and ground state.", "In a chromate or an alkali metal's vanadate, the gap in r²SCAN can be too wide, as four were by 15 to 23% in our tests."], "structure": {"cell": {"a": 9.104, "b": 5.534, "c": 7.335}, "sites": [["Ba", "4c", 0.1836, 0.25, 0.1558], ["Cr", "4c", 0.058, 0.25, 0.6938], ["O", "4c", 0.1824, 0.25, 0.5335], ["O", "4c", 0.3908, 0.25, 0.8858], ["O", "8d", 0.0815, 0.0092, 0.8222]], "relaxed_in": "r²SCAN", "starting_structure": "a calculated one from the Materials Project", "slab": {"atoms": 72, "thickness_A": 22.0, "surface_cell": {"a": 5.53, "b": 9.1, "gamma": 90.0}}}, "values": {"surface_energy_J_per_m2": 0.37, "ionisation_energy_eV": 7.65, "electron_affinity_eV": 4.41, "ionisation_energy_hse06_eV": 8.38, "electron_affinity_hse06_eV": 3.99, "gap_at_face_eV": 3.04, "filled_surface_states_above_valence_top_eV": 0.2, "tensile_surface_stress_averaged_over_directions_N_per_m": 0.6, "outer_atoms_move_out_from_slab_middle_A": {"O": 0.03}}, "ground_state": {"method": "r²SCAN", "program": "dft", "energy_above_hull_meV_per_atom": 0, "magnetic_order": "none"}, "run_times": {"this_property": ["The learned potential PET-OMat, first guess at the structure, which DFT may not use (24 atoms): 11 s on 4 vCPUs (Intel Xeon).", "The learned potential PET-OMat, screening and relaxations of candidate slabs, 3 runs (at most 128 atoms): from 2.2 min (1 face) to 11 min (12 faces) on 16 vCPUs, summing to 18 min.", "r²SCAN relaxation in a fixed cell, 6 runs (cell with vacuum): from 22 s (48 atoms, 9 k-points, 6 steps) to 1.7 min (120 atoms, 6 k-points, 7 steps) on 16 vCPUs (AMD EPYC), summing to 4.8 min.", "r²SCAN single point, 8 runs (cell with vacuum): from 13 s (48 atoms, 6 k-points) to 52 s (120 atoms, 6 k-points) on 16 vCPUs (AMD EPYC), summing to 3.5 min.", "r²SCAN single point, 4 runs: from 18 s (24 atoms, 36 k-points) to 31 s (48 atoms, 6 k-points, cell with vacuum) on 4 vCPUs (AMD EPYC), summing to 94 s.", "r²SCAN single point with band energies, 3 runs (cell with vacuum): from 84 s (72 atoms, 12 k-points, bands at 22 k-points) to 2.2 min (120 atoms, 6 k-points, bands at 14 k-points) on 16 vCPUs (AMD EPYC), summing to 5.2 min.", "r²SCAN single point with band energies, 2 runs (24 atoms, bands at 1 k-point): 11 s (24 k-points) and 13 s (18 k-points) on 4 vCPUs (AMD EPYC).", "HSE06 single point with band energies (24 atoms, 18 k-points, bands at 2 k-points): 15 s on 16 vCPUs (AMD EPYC 9R45).", "HSE06 single point, 3 runs (cell with vacuum): from 64 s (48 atoms, 6 k-points) to 89 s (72 atoms, 2 k-points) on 16 vCPUs (AMD EPYC), summing to 3.9 min.", "Together these used 9.6 vCPU-hours.", "These runs were for 3 cuts of its faces together."]}}